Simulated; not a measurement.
{"formula": "Ba4Bi2N", "space_group": "I4/mmm", "property": "magnetic moments under pressure", "method": {"name": "r²SCAN+rVV10, from cells of slightly less and more volume with the shape and atoms relaxed, at 0 K", "program": "dft", "known_error": "In our tests of r²SCAN on three strongly magnetic metals, the net moment's fall with pressure was within 12% of the measured one in two of them, but three times too small in YFe₂, and in 29 crystals whose d ln m/d ln V was 1 or more, another meta-GGA found no magnetic order in half, and typically differed by a factor of two in the rest."}, "notes": ["The values leave out spin–orbit coupling.", "The remaining notes are on the crystal's structure and ground state.", "r²SCAN+rVV10 can give a metal moments that are too large, or that the real one lacks, and can choose the wrong order."], "caution": "The crystal's structure or ground state is in some doubt; see the notes after the results.", "values": {"log_moment_slope_with_log_volume": -0.06, "hydrostatic_bulk_modulus_GPa": 35.1}, "structure": {"cell": {"a": 5.31, "c": 18.532}, "sites": [["Ba", "4c", 0, 0.5, 0], ["Ba", "4e", 0, 0, 0.1676], ["Bi", "4e", 0, 0, 0.3611], ["N", "2a", 0, 0, 0]], "relaxed_in": "r²SCAN+rVV10", "starting_structure": "a calculated one from the Alexandria database"}, "ground_state": {"method": "r²SCAN+rVV10", "program": "dft", "energy_above_hull_meV_per_atom": 86, "magnetic_order": "ferromagnetic", "kind_of_order_is_decided_in_this_method": false}, "notes_on_the_results": {"notes": ["With 2% less and more volume (steps of 0.02 in ln V), and the shape and atoms relaxed, in the same magnetic order, the pressure changes by +0.73 and −0.67 GPa, which is a bulk modulus of 35.1 GPa. Each 1% of volume changes a by 0.33% and c by 0.34%.", "The integral of the spin density's size, which is 0.11 μB per atom, changes by +0.11% when squeezed and by −0.11% when stretched, so d ln m/d ln V is −0.06. The net moment changes by +0.003 and −0.004 μB per formula unit.", "The remaining notes are on the crystal's structure and ground state.", "The magnetic order is undecided, since the lowest states are too close to rank with confidence."]}, "run_times": {"this_property": ["r²SCAN+rVV10 relaxation in a fixed cell, 7 runs (7 atoms, 392 k-points, spin-polarised): from 15 s to 29 s (both of those: 3 steps) on 16 vCPUs, summing to 2.3 min."]}}